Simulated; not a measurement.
{"series": "cyclo[C(CCH3)CCHCHCH]* → cyclo[C(CCH2)CCHCHCH]* + H*, on the clean faces of conductors", "what_changes": "the face", "about": "These values are gathered from the members' own records, and the series may have further members that aren't given here. A pair of members is compared in the methods that have both. The methods disagree on it if two put it in opposite orders, each by more than any stated margin, and it's otherwise too close to tell if one is within that margin. Signs are counted likewise. A percentage is null where the mean size is within the margin. Agreement between methods doesn't show that they're right.", "quantities": [{"quantity": "the reaction's energy, in eV", "methods_and_checks": ["Plane-wave PAW DFT. rev-vdW-DF2 made the structures and vibrations, from starts that learned potentials proposed, and r²SCAN+rVV10, optB88-vdW and RPBE are single points on those structures. optB88-vdW is close kin to rev-vdW-DF2, so their agreement shows little, and RPBE has no dispersion, so it binds large fragments too weakly. A star marks what is adsorbed. Each fragment is alone in its cell on a clean face, where a film that grows is crowded and rough. Energies are electronic, with no zero-point energy unless they say so. Against 9 binding energies of H, O and small molecules on Ru, Rh and Ir, derived from measurements, the mean absolute error was 0.33 eV (29% of the mean size) in rev-vdW-DF2, 0.49 (43%) in r²SCAN+rVV10, 0.33 (29%) in optB88-vdW and 0.29 (25%) in RPBE. In rev-vdW-DF2, all of them were too strong. RPBE's error is mostly that of NH₃ and two alkanes, which it binds too weakly or not at all. In rev-vdW-DF2, 7 differences between them of over 0.2 eV (0.61 on average) were 25% off, and 100% had the right sign. So rev-vdW-DF2 missed our pass mark (0.2 eV and 25%, with differences under 50% off and 85% right in sign). Trends between faces are barely tested. No measured case had a halogen, a precursor or a large ligand, or was on Mo or a compound."], "members": [{"member": "NiAl(110)", "rev-vdW-DF2": 0.04, "r²SCAN+rVV10": -0.07, "optB88-vdW": 0.14, "RPBE": 0.22}, {"member": "NiSi(111)", "rev-vdW-DF2": -0.2, "r²SCAN+rVV10": -0.43, "optB88-vdW": -0.11, "RPBE": 0.15}, {"member": "NiSi₂(111)", "rev-vdW-DF2": 0.5, "r²SCAN+rVV10": 0.45, "optB88-vdW": 0.46, "RPBE": 0.55}], "agreement": {"margin": 0.05, "all methods but RPBE": {"on_each_member's_sign": {"agree": 2, "disagree": 1}, "on_each_pair's_order": {"agree": 3, "disagree": 0}}, "all methods": {"on_each_member's_sign": {"agree": 1, "disagree": 2}, "on_each_pair's_order": {"agree": 3, "disagree": 0}}, "r²SCAN+rVV10 against rev-vdW-DF2": {"on_each_member's_sign": {"agree": 2, "disagree": 0, "too_close_to_tell": 1}, "on_each_pair's_order": {"agree": 3, "disagree": 0}, "mean_difference": -0.13, "mean_absolute_difference_as_percent_of_the_mean_size": 52.7, "mean_absolute_difference_in_changes_between_members_as_percent_of_their_mean_size": 25.7}, "optB88-vdW against rev-vdW-DF2": {"on_each_member's_sign": {"agree": 2, "disagree": 0, "too_close_to_tell": 1}, "on_each_pair's_order": {"agree": 3, "disagree": 0}, "mean_difference": 0.05, "mean_absolute_difference_as_percent_of_the_mean_size": 31.1, "mean_absolute_difference_in_changes_between_members_as_percent_of_their_mean_size": 20.0}, "RPBE against rev-vdW-DF2": {"on_each_member's_sign": {"agree": 1, "disagree": 1, "too_close_to_tell": 1}, "on_each_pair's_order": {"agree": 3, "disagree": 0}, "mean_difference": 0.193, "mean_absolute_difference_as_percent_of_the_mean_size": 78.4, "mean_absolute_difference_in_changes_between_members_as_percent_of_their_mean_size": 42.9}}}, {"quantity": "the barrier, as the rise from the reactants to the highest of them, the top and the products, in eV", "methods_and_checks": ["Plane-wave PAW DFT. rev-vdW-DF2 made the structures and vibrations, from starts that learned potentials proposed, and r²SCAN+rVV10, optB88-vdW and RPBE are single points on those structures. optB88-vdW is close kin to rev-vdW-DF2, so their agreement shows little, and RPBE has no dispersion, so it binds large fragments too weakly. A star marks what is adsorbed. Each fragment is alone in its cell on a clean face, where a film that grows is crowded and rough. Energies are electronic, with no zero-point energy unless they say so. Against 15 barriers of small molecules on Ru, Rh, Ir and NiAl, derived from measurements (three are those of functionals that match molecular beams, one of them RPBE), the mean absolute error was 0.41 eV (46% of the mean size) in rev-vdW-DF2, 0.50 (55%) in r²SCAN+rVV10, 0.35 (39%) in optB88-vdW and 0.16 (18%) in RPBE. On average rev-vdW-DF2 put the 7 from the gas 0.56 eV (77%) too low, the 5 splittings on the surface 0.29 eV (31%) too low and the 3 recombinations 0.28 eV (22%) too high. In rev-vdW-DF2, 29 differences between them of over 0.2 eV (0.87 on average) were 58% off, and 86% had the right sign. So rev-vdW-DF2 missed our pass mark (0.2 eV and 25%, with differences under 50% off and 85% right in sign). RPBE met it. Trends between faces are barely tested. No measured case had a halogen, a precursor or a large ligand, or was on Mo or a silicide."], "members": [{"member": "NiAl(110)", "rev-vdW-DF2": 0.63, "r²SCAN+rVV10": 0.57, "optB88-vdW": 0.73, "RPBE": 0.78}, {"member": "NiSi(111)", "rev-vdW-DF2": 0.94, "r²SCAN+rVV10": 0.91, "optB88-vdW": 1.01, "RPBE": 1.25}, {"member": "NiSi₂(111)", "rev-vdW-DF2": 1.18, "r²SCAN+rVV10": 1.22, "optB88-vdW": 1.21, "RPBE": 1.28}], "agreement": {"margin": 0.05, "all methods but RPBE": {"on_each_member's_sign": {"agree": 3, "disagree": 0}, "on_each_pair's_order": {"agree": 3, "disagree": 0}}, "all methods": {"on_each_member's_sign": {"agree": 3, "disagree": 0}, "on_each_pair's_order": {"agree": 2, "disagree": 0, "too_close_to_tell": 1}}, "r²SCAN+rVV10 against rev-vdW-DF2": {"on_each_member's_sign": {"agree": 3, "disagree": 0}, "on_each_pair's_order": {"agree": 3, "disagree": 0}, "mean_difference": -0.0167, "mean_absolute_difference_as_percent_of_the_mean_size": 4.7, "mean_absolute_difference_in_changes_between_members_as_percent_of_their_mean_size": 18.2}, "optB88-vdW against rev-vdW-DF2": {"on_each_member's_sign": {"agree": 3, "disagree": 0}, "on_each_pair's_order": {"agree": 3, "disagree": 0}, "mean_difference": 0.0667, "mean_absolute_difference_as_percent_of_the_mean_size": 7.3, "mean_absolute_difference_in_changes_between_members_as_percent_of_their_mean_size": 12.7}, "RPBE against rev-vdW-DF2": {"on_each_member's_sign": {"agree": 3, "disagree": 0}, "on_each_pair's_order": {"agree": 2, "disagree": 0, "too_close_to_tell": 1}, "mean_difference": 0.187, "mean_absolute_difference_as_percent_of_the_mean_size": 20.4, "mean_absolute_difference_in_changes_between_members_as_percent_of_their_mean_size": 38.2}}}]}